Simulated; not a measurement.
{"step": "Ru(acac)3* → Ru(CH3C(O)CHC(CH2)O)(acac)2* + H*", "covered_by": "CO*, 9 in the cell, or 5.7 a nm²", "abbreviations": {"acac": "acetylacetonate, C5H7O2"}, "face": "Ru(0001)", "about": "Part of a network of reactions for the thermal atomic layer deposition of Ru on itself. The slab was cut from the crystal at rev-vdW-DF2's lattice (a = 2.711, c = 4.276 Å), and is 6.4 Å thick, with its lowest 50% of atoms held. In rev-vdW-DF2's tests of this slab with Cl, CO and an adatom, a finer k-mesh than the energies' moved an energy of adsorption by up to 0.01 eV (0.5%), a wider cell (where the site was the same) by 0.01 eV (0.6%), and more held layers by 0.07 eV (3.3%), where the percentages are of those energies' mean size.", "method": "Plane-wave PAW DFT in our DFT code. rev-vdW-DF2 made the structures and vibrations, from starts that learned potentials proposed, and r²SCAN+rVV10, optB88-vdW and RPBE are single points on those structures. optB88-vdW is close kin to rev-vdW-DF2, so their agreement shows little. RPBE has no dispersion, so it binds large fragments too weakly, to the slab and to each other. A star marks what is adsorbed. Energies are electronic, with no zero-point energy unless they say so. PET-MAD ran with D3 dispersion. The slab is Ru100, with its lowest 50 atoms held, in a cell of 1.59 nm² by 27.5 Å, with a dipole correction. Its k-mesh is 2×2 shifted for structures and 3×3 shifted for energies, which are extrapolated from a Gaussian smearing of 0.2 eV. Each energy had a search for lower electronic states. rev-vdW-DF2's also tested for a magnet, and the other methods have spin only where it found one. In a bond or a structure the slab's atoms are marked (s) and the layer's (l), and z is from the slab's highest atom under the layer alone. Atoms count as bonded within 1.22 times the sum of their covalent radii plus 0.1 Å, and hollows of different stacking aren't told apart. Wavenumbers are with the slab held still, so by the reduced mass the stretch of a bond to one of its atoms is too low, by up to about half where that atom is much the lighter. The layer is held still too, so the stretch of a heavy atom's bond to one of its light atoms can be several times too low. The layer's copies are spectators, and whatever the equation names is added to them. Every structure has that same count, which stay whole on the slab but are arranged anew, and its energy is taken against the layer alone, as its own search arranged it, which needn't be the lowest way. What is added can squeeze the spectators into the rest of a small cell, which can cost more than on a wide face at this coverage. Only a metal atom that is added, bare or in a complex, may bond to spectators, and not if one of its ligands is their like. Any other bond to one counts as another species, and so as another step. Whether such a layer would form, or last at a process's temperature, isn't tested here. Each reactant and product is at its lowest found, in a cell of its own with the whole layer. But Ru(acac)3* was sought by landing the free molecule, so a lower form may lie behind a barrier. A path may pass through such a form, and the values still count from the given one.", "the_layer_alone_in_rev-vdW-DF2": {"copies_by_their_bonds": {"C to 1 Ru": 8, "C to 3 Ru": 1}}, "search": "The learned potential PET-MAD began 18 scans and 40 guesses with the bonds half made, tried tops in 64 further arrangements of the spectators, and refined the lowest. DFT tried 3 of its lowest paths, and a lower one may exist. Moves between sites, of the spectators too, are taken to be faster than the step.", "known_errors": ["Against 15 barriers of small molecules on Ru, Rh, Ir and NiAl, derived from measurements (three are those of functionals that match molecular beams, one of them RPBE), the mean absolute error was 0.41 eV (46% of the mean size) in rev-vdW-DF2, 0.50 (55%) in r²SCAN+rVV10, 0.35 (39%) in optB88-vdW and 0.16 (18%) in RPBE. On average rev-vdW-DF2 put the 7 from the gas 0.56 eV (77%) too low, the 5 splittings on the surface 0.29 eV (31%) too low and the 3 recombinations 0.28 eV (22%) too high. In rev-vdW-DF2, 29 differences between them of over 0.2 eV (0.87 on average) were 58% off, and 86% had the right sign. So rev-vdW-DF2 missed our pass mark (0.2 eV and 25%, with differences under 50% off and 85% right in sign). RPBE met it. Trends between faces are barely tested. No measured case had a halogen, a precursor or a large ligand, or was on Mo or a silicide.", "In all 26 whole reactions that were checked against tabulated enthalpies (of metal halides, carbonyls and RuO₄), all four methods put the way from the gaseous precursor to the film too far uphill, by a mean 1.6 to 1.9 eV a molecule (47% to 57% of the mean size). Their spread doesn't show this error, and how it's shared among the steps is unknown.", "That check is of clean faces. Among spectators only two values were checked, water's binding among O on Ru and CO's barrier to burning among O on Rh (with 0.44 of a layer, against the measured 0.5), and the mean absolute error was 0.18 eV (20% of the mean size) in rev-vdW-DF2, 0.33 (37%) in r²SCAN+rVV10, 0.18 (21%) in optB88-vdW and 0.27 (30%) in RPBE. These are too few for a pass.", "A lower arrangement may exist. A fragment that is no step's reactant has seldom had such a start.", "Of 161 random states and tops on covered faces, a search twice as long from another seed found one lower by over 0.1 eV for 29 (18%), by 1.12 eV at most, and only a higher one for 25. It found one for 1 of the 2 that had none.", "In 14 random cases with no spin in the narrower cells, VASP's r²SCAN+rVV10 gave the saddles' heights over their two ends within 0.008 eV of this program's on average (1.0% of their mean size), and 0.04 eV at worst."], "outcome": "The top is a saddle that was converged on DFT's forces, with a negative curvature along its mode. DFT relaxations from its two sides gave the structures before and after it. Those could stop at 0.05 eV/Å, so either may be a shelf and no true minimum.", "top_above_the_reactants_eV": {"covered": {"rev-vdW-DF2": 0.26, "r²SCAN+rVV10": 0.29, "optB88-vdW": 0.34, "RPBE": 0.39, "range": "0.13 eV, 41% of their mean size (0.08 eV without RPBE)"}, "clean": {"rev-vdW-DF2": 0.24, "r²SCAN+rVV10": 0.13, "optB88-vdW": 0.34, "RPBE": 0.28}}, "top_above_the_free_molecule_eV": {"covered": {"rev-vdW-DF2": -2.8, "r²SCAN+rVV10": -3.38, "optB88-vdW": -2.64, "RPBE": 2.66, "range": "6.04 eV, 210% of their mean size (0.74 eV without RPBE)", "signs": "differ, but only by RPBE's"}, "clean": {"rev-vdW-DF2": -3.06, "r²SCAN+rVV10": -3.75, "optB88-vdW": -2.89, "RPBE": 1.29}}, "rise_of_the_top_from_the_clean_face_eV": {"rev-vdW-DF2": 0.27, "r²SCAN+rVV10": 0.37, "optB88-vdW": 0.24, "RPBE": 1.37, "range": "1.13 eV, 201% of their mean size (0.13 eV without RPBE)", "signs": "agree"}, "rates": {"about": "By transition-state theory, at kT/h over the highest in free energy of the top and the two sides, with no tunnelling, diffusion or count of equivalent paths. Where two fragments meet, a constant is per site, and is to be multiplied by both coverages. The adsorbate's atoms vibrate harmonically on a rigid slab, with imaginary modes and those under 50 cm⁻¹ raised to that, which understates the entropy of what is loosely bound. They leave out the layer's own vibrations and the entropy of its arrangements. The products apart have no energy here, so no rise to them is counted.", "°C": [200, 300, 400], "forward": {"rev-vdW-DF2_zero_point_change_to_the_top_eV": -0.13, "rev-vdW-DF2_prefactor_over_the_top_at_300_°C_per_s": "5.5e+12", "log10_rate_constant_per_s": {"rev-vdW-DF2": [11.3, 11.6, 11.8], "r²SCAN+rVV10": [11.0, 11.4, 11.6], "optB88-vdW": [10.5, 10.9, 11.2], "RPBE": [9.9, 10.5, 10.9], "range": [1.4, 1.1, 0.9], "range_without_RPBE": [0.8, 0.7, 0.6]}}, "from_the_gas": {"about": "Of an ideal gas that is trapped at every collision, and then either leaves or takes this step, on 15 sites a nm². It assumes a free way to where the path begins, which may be a ready hole in the layer, so the real chance may be orders of magnitude lower.", "collisions_per_site_and_s_at_10_Pa": [4000.0, 3700.0, 3400.0], "log10_chance_per_collision_if_the_way_in_is_free": {"rev-vdW-DF2": [0.0, 0.0, 0.0], "r²SCAN+rVV10": [0.0, 0.0, 0.0], "optB88-vdW": [0.0, 0.0, 0.0], "RPBE": [-37.9, -33.1, -29.8], "range": [37.9, 33.1, 29.8], "range_without_RPBE": [0.0, 0.0, 0.0]}}}, "in_rev-vdW-DF2": {"apart": {"Ru(acac)3*": "H to 1 Ru; O to 1 Ru (×3); C to 1 Ru (×3)"}, "along_the_path": {"before": {"eV_against_the_top_on_the_structures_mesh": -0.26, "parting_C25–H26_Å": 1.15, "bonded": "H to 1 Ru; O to 1 Ru (×3); C to 1 Ru (×3)"}, "top": {"eV_against_the_top_on_the_structures_mesh": 0.0, "parting_C25–H26_Å": 1.51, "bonded": "C to 1 Ru (×4); H to 1 Ru; O to 1 Ru (×3)"}, "after": {"eV_against_the_top_on_the_structures_mesh": -0.37, "parting_C25–H26_Å": 2.23, "bonded": "C to 1 Ru (×4); H to 3 Ru; O to 1 Ru (×3)"}}, "at_the_top": {"bonds_to_the_slab_Å": {"C25–Ru(s)": [2.33], "H26–Ru(s)": [1.74], "O29–Ru(s)": [2.14], "C34–Ru(s)": [2.19], "O35–Ru(s)": [2.16], "C36–Ru(s)": [2.27], "C38–Ru(s)": [2.24], "O43–Ru(s)": [2.08]}, "own_bonds_Å": {"C2–C6": 1.5, "Ru1–O7": 1.98, "C6–O7": 1.29, "C6–C8": 1.4, "C8–C10": 1.4, "C10–C11": 1.5, "Ru1–O15": 2.0, "C10–O15": 1.29, "C16–C20": 1.5, "Ru1–O21": 1.99, "C20–O21": 1.29, "C20–C22": 1.41, "C22–C24": 1.39, "C24–C25": 1.46, "Ru1–O29": 2.05, "C24–O29": 1.33, "C30–C34": 1.51, "Ru1–O35": 2.04, "C34–O35": 1.4, "C34–C36": 1.44, "C36–C38": 1.47, "C38–C39": 1.51, "Ru1–O43": 2.08, "C38–O43": 1.42}, "bader_charge_e": -0.55, "bader_charges_e": {"Ru1": 1.57, "C2": 0.02, "C6": 0.72, "O7": -1.05, "C8": -0.04, "C10": 0.71, "C11": 0.02, "O15": -1.06, "C16": 0.03, "C20": 0.75, "O21": -1.05, "C22": -0.01, "C24": 0.6, "C25": -0.18, "O29": -1.08, "C30": 0.03, "C34": 0.4, "O35": -1.0, "C36": -0.11, "C38": 0.36, "C39": 0.03, "O43": -1.0}, "work_function_eV": {"the_layer_alone": 6.2, "with_it": 4.64}, "moment_of_the_cell_μB": 0.83, "wavenumbers_cm-1": "921i 53 56 63 69 77 82 83 95 97 103 111 125 168 173 184 186 196 213 215 229 232 244 252 257 264 266 279 289 306 316 325 340 372 379 396 423 429 448 457 462 469 500 509 536 543 566 573 596 623 636 646 650 661 679 766 780 787 792 798 876 911 917 928 941 946 973 982 990 998 1003 1012 1013 1015 1016 1021 1032 1115 1123 1170 1180 1184 1218 1260 1265 1320 1344 1349 1349 1350 1353 1364 1370 1377 1391 1397 1412 1414 1417 1421 1421 1422 1426 1438 1456 1501 1511 1515 1557 2813 2930 2936 2953 2955 2957 2972 3002 3004 3005 3013 3018 3041 3045 3046 3055 3055 3059 3103 3113", "to_the_nearest_spectators_Å": ["H27–O(l) 2.22", "H28–O(l) 2.28", "H42–O(l) 2.65"], "structure_Å": "Ru1 0.00 0.00 3.17; C2 -3.22 1.03 5.77; H3 -3.56 0.65 6.74; H4 -2.97 2.10 5.86; H5 -4.03 0.96 5.04; C6 -2.03 0.28 5.26; O7 -1.54 0.75 4.16; C8 -1.53 -0.85 5.93; H9 -2.03 -1.12 6.86; C10 -0.48 -1.68 5.51; C11 -0.08 -2.87 6.33; H12 -0.71 -3.00 7.22; H13 0.97 -2.77 6.64; H14 -0.14 -3.78 5.71; O15 0.19 -1.54 4.42; C16 2.37 2.74 5.43; H17 2.09 2.42 6.45; H18 2.46 3.83 5.40; H19 3.35 2.29 5.20; C20 1.36 2.24 4.45; O21 1.28 0.96 4.35; C22 0.54 3.14 3.75; H23 0.56 4.18 4.08; C24 -0.31 2.86 2.68; C25 -1.28 3.86 2.22; H26 -0.56 4.63 1.14; H27 -2.29 3.42 2.22; H28 -1.28 4.77 2.83; O29 -0.29 1.69 2.04; C30 -1.93 -3.32 2.68; H31 -1.70 -4.39 2.68; H32 -2.05 -2.97 3.72; H33 -2.93 -3.18 2.21; C34 -0.86 -2.51 2.00; O35 -1.19 -1.15 1.98; C36 0.50 -2.98 2.04; H37 0.63 -3.98 2.47; C38 1.73 -2.17 2.01; C39 2.80 -2.46 3.03; H40 2.44 -2.12 4.01; H41 3.73 -1.93 2.79; H42 3.01 -3.54 3.09; O43 1.45 -0.78 1.91; Ru(s) -1.64 4.03 -0.07; Ru(s) -0.33 1.71 -0.10; Ru(s) -0.34 -3.04 -0.07; Ru(s) -1.66 -0.67 -0.07; Ru(s) 2.34 -2.90 -0.02; Ru(s) 1.09 -0.61 -0.14; O(l) -4.24 2.41 2.54; O(l) -1.55 7.02 2.55; O(l) 2.37 -6.07 2.65"}}, "notes": ["In RPBE the reactant lies above the free molecule at this structure, so barriers and rates from that state mean little there."], "doubts": ["The barrier to getting through the layer from the gas has no estimate here, and may be what limits this step."], "run_times": ["a search for a fragment's layers with the learned potential PET-MAD (162 atoms): 6,387 s on 16 vCPUs (Intel Xeon).", "anneals by molecular dynamics, and relaxations with a learned potential, and not DFT (118 atoms): 121 s on one shared H100.", "relaxations with a learned potential, and not DFT (118 atoms): 3 s on one shared H100.", "rev-vdW-DF2 relaxation of a slab in our DFT code, 4 runs (118 atoms): 277 to 931 s each on 16 vCPUs (AMD EPYC, Intel Xeon).", "rev-vdW-DF2 single point on a slab in our DFT code, with a search for lower electronic states, 3 runs (118 atoms): 133 to 1,641 s each on 16 vCPUs (AMD EPYC, Intel Xeon).", "a search for a fragment's poses with the learned potential PET-MAD (143 atoms): 813 s on 16 vCPUs (AMD EPYC).", "a search for a step's saddles with the learned potential PET-MAD, 2 runs (143 to 161 atoms): 1,566 to 2,492 s each on 16 vCPUs (AMD EPYC).", "a search for a fragment's poses among spectators with the learned potential PET-MAD (161 atoms): 935 s on 16 vCPUs (Intel Xeon).", "rev-vdW-DF2 search for a saddle and its ends in our DFT code, with the learned potential PET-MAD choosing the steps (161 atoms): 5,537 s on 16 vCPUs (AMD EPYC).", "r²SCAN+rVV10 single point on a slab in our DFT code, with a search for lower electronic states (118 atoms): 658 s on 16 vCPUs (Intel Xeon).", "optB88-vdW single point on a slab in our DFT code, with a search for lower electronic states (118 atoms): 309 s on 16 vCPUs (Intel Xeon).", "RPBE single point on a slab in our DFT code, with a search for lower electronic states (118 atoms): 111 s on 16 vCPUs (AMD EPYC).", "rev-vdW-DF2 single point on a slab in our DFT code, with a search for lower electronic states (161 atoms): 827 s on 32 vCPUs (AMD EPYC).", "r²SCAN+rVV10 single point on a slab in our DFT code, with a search for lower electronic states (161 atoms): 1,420 s on 32 vCPUs (Intel Xeon).", "optB88-vdW single point on a slab in our DFT code, with a search for lower electronic states (161 atoms): 1,440 s on 32 vCPUs (Intel Xeon).", "RPBE single point on a slab in our DFT code, with a search for lower electronic states (161 atoms): 374 s on 32 vCPUs (AMD EPYC).", "rev-vdW-DF2 force constants of an adsorbate by finite differences in our DFT code, 8 runs (161 atoms): 2,967 to 7,377 s each on 16 vCPUs (AMD EPYC, Intel Xeon)."]}